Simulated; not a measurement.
{"formula": "Ba4ErRu3O12", "space_group": "Cm", "property": "relaxed structure and formation energy", "method": {"name": "r²SCAN", "program": "our DFT code", "known_error": "On compounds of trivalent lanthanides with 4f in the core in our tests, it missed measured volumes by 1.5% and five formation enthalpies by 0.1 eV per atom on average. Its competing phases and elements may have used any of our builds. Put on one zero, their energies agreed within 0.13 meV per atom in nine of ten, but about one magnetic run in fifty ended in another state."}, "notes": ["A learned potential took the relaxation's first steps, and DFT finished it. No distortion of lower symmetry was looked for, except any that an order of spins or orbitals brings, so the crystal may be unstable against one.", "The hull is built from a list of measured and predicted phases of these elements, in the same method. Most of those were relaxed by a learned potential and then loosely by DFT, which in a few left the potential's cell as it was.", "A label such as Ba1 counts that element's sites, in the structure's order.", "The crystal's structure is within 0.1 Å of space group C2/m.", "The formation energy is relative to bcc Ba, hcp Er (taken without spin, though weak 5d moments would lower that metal by about 20 meV per atom in r²SCAN with 4f frozen), hcp Ru and O₂ molecules.", "Er is calculated as trivalent, with its 4f electrons held in the core, so their moment and levels are left out. Its PAW file is pslibrary's, regenerated with an added f projector that was set by agreement with VASP.", "Holding 4f in the core leaves false steps in formation energy from one lanthanide to the next. In our tests against measurement, and relative to La₂O₃, the sesquioxides in plain r²SCAN are bound too weakly by 0.4 eV for each Pr, 0.25 for Nd and 0.1 for Sm, and too strongly by up to 0.1 for Tb to Er and 0.2 for Tm. Gd's and Lu's, with 4f in the valence, are 0.15 and 0.2 too weak on that scale. The steps are smaller in alloys. The energy above the hull mostly cancels these steps. A frozen 4f shell overstates the lanthanides' contraction. In our r²SCAN tests against measured cells, insulators' volumes were typically 2% too large with Pr or Nd and 1 to 2% too small with Dy to Tm, against 0.5% too large with Y, La or Lu.", "Its gap is called direct or indirect in the zone of the magnetic cell, which is twice as large as the crystal's primitive cell and folds its bands.", "The calculation leaves out spin–orbit coupling, which is strong on Ru, and can change or remove the moments, and with them the order and any gap.", "r²SCAN can choose the wrong magnetic order, or give one to a crystal that really has none."], "caution": "Some of these results are doubtful; see the notes after them.", "structure": {"cell": {"a": 10.201, "b": 5.865, "c": 10.196, "beta": 108.93}, "sites": [["Ba", "2a", 0, 0, 0], ["Ba", "2a", 0.1566, 0, 0.4639], ["Ba", "2a", 0.414, 0, 0.2439], ["Ba", "2a", 0.5737, 0, 0.7112], ["Er", "2a", 0.2865, 0, 0.8553], ["Ru", "2a", 0.6971, 0, 0.0945], ["Ru", "2a", 0.7857, 0, 0.3538], ["Ru", "2a", 0.876, 0, 0.6158], ["O", "2a", 0.0717, 0, 0.7168], ["O", "2a", 0.5009, 0, 0.9944], ["O", "2a", 0.6767, 0, 0.4904], ["O", "2a", 0.8966, 0, 0.2194], ["O", "4b", 0.1664, 0.2639, 0.2295], ["O", "4b", 0.2341, 0.2632, 0.9808], ["O", "4b", 0.339, 0.263, 0.7287], ["O", "4b", 0.4078, 0.2695, 0.4801]], "relaxed_in": "r²SCAN", "before_relaxation": {"source": "a calculated one from the Materials Project", "space_group": "R-3m", "cell": {"a": 5.928, "c": 29.385}, "sites": [["Ba", "6c", 0, 0, 0.1288], ["Ba", "6c", 0, 0, 0.286], ["Er", "3a", 0, 0, 0], ["Ru", "3b", 0, 0, 0.5], ["Ru", "6c", 0, 0, 0.4133], ["O", "18h", 0.1552, 0.8448, 0.4574], ["O", "18h", 0.159, 0.841, 0.6236]]}}, "values": {"formation_energy_eV_per_atom": -2.414, "energy_above_hull_meV_per_atom": 5, "band_gap_eV": 0.39, "gap_is_direct": true, "least_direct_gap_eV": 0.39, "density_g_per_cm3": 6.97, "volume_Å3_per_atom": 14.42, "magnetic_order_without_4f_moments": "antiferromagnetic", "kind_of_order_is_decided_in_this_method": false, "net_moment_without_4f_moments_μB_per_formula_unit": 0.0, "dimensions_of_bonding": 3, "is_polar": false, "nearest_neighbours_Å": {"Ru–O": 1.92, "Er–O": 2.18, "Ba–O": 2.76}, "neighbours": {"Ba1, Ba2, Ba3 and Ba4": "12 O at 2.76 to 3.21 Å", "Er": "6 O (2 at 2.18 and 4 at 2.19 Å) [ErO₆ octahedron]", "Ru1 and Ru3": "6 O at 1.92 to 2.05 Å and 1 Ru at 2.50 to 2.53 Å [RuO₆ octahedron, angles 83 to 93°]", "Ru2": "6 O (4 at 2.00 and 2 at 2.04 Å) and 2 Ru at 2.50 and 2.53 Å [RuO₆ octahedron, angles 85 to 94°]", "O1, O2, O6 and O7": "1 Ru at 1.92 to 1.93 Å, 1 Er at 2.18 to 2.19 Å and 4 Ba at 2.90 to 3.21 Å", "O3, O4, O5 and O8": "2 Ru at 2.00 to 2.05 Å (76 to 78° apart) and 4 Ba at 2.76 to 3.02 Å"}, "shortest_distances_of_other_pairs_Å": {"Ba–Ru": 3.51, "Ba–Er": 3.66, "Ba–Ba": 3.97}, "lowest_mixture_of_other_formulas": [{"formula": "Ba3ErRu2O9", "space_group": "P6_3/mmc", "share_of_atoms": 0.75, "formation_energy_eV_per_atom": -2.543, "structure_is_from": "the Materials Project"}, {"formula": "BaRuO3", "space_group": "P6_3/mmc", "share_of_atoms": 0.25, "formation_energy_eV_per_atom": -2.047, "structure_is_from": "the Materials Project"}], "energy_above_that_mixture_meV_per_atom": 5}, "notes_on_the_results": {"notes": ["The crystal's relaxation began in space group R-3m with 20 atoms in the primitive cell, and didn't keep that symmetry.", "Through their 12 O, Ba1 and Ba4 each share faces with 7 Ba, 3 Er and 4 Ru, and corners with 9 Ba and 3 Ru. Through their 12 O, Ba2 and Ba3 each share faces with 7 Ba, 1 Er and 6 Ru, and corners with 9 Ba and 3 Ru. Through its 6 O, Er shares faces with 8 Ba, and corners with 6 Ru. Through their 6 O, Ru1 and Ru3 each share faces with 7 Ba and 1 Ru, and corners with 3 Ba and 3 Er. Through its 6 O, Ru2 shares faces with 6 Ba and 2 Ru, and corners with 6 Ba.", "Another structure of this formula, one from the Materials Project in space group R-3m, is level with the crystal, and has nearly the same volume.", "The magnetic order is undecided, since the states that were compared may fill their orbitals differently.", "Without a U, the gap in r²SCAN of a compound with moments on an open d shell can be several times too narrow."]}, "run_times": {"relaxation_and_ground_state": ["The learned potential PET-OMat, first guess at the structure, which DFT may not use (20 atoms): 8 s on 4 vCPUs (AMD EPYC).", "Our DFT code, r²SCAN single point, 4 runs (20 atoms): from 13 s (108 k-points, light settings) to 38 s (32 k-points, spin-polarised) on 4 vCPUs (AMD EPYC), summing to 89 s.", "Our DFT code, r²SCAN single point, 17 runs (spin-polarised): from 10 s (20 atoms, 108 k-points, light settings) to 1.9 min (40 atoms, 80 k-points) on 16 vCPUs, summing to 9.2 min.", "Our DFT code, r²SCAN relaxation, 4 runs (spin-polarised): from 29 s (20 atoms, 196 k-points, 8 steps) to 2.0 min (40 atoms, 32 k-points, 7 steps) on 16 vCPUs (AMD EPYC), summing to 4.0 min.", "Our DFT code, r²SCAN single point, 2 runs (20 atoms, spin-polarised, light settings): 24 s (108 k-points) and 30 s (64 k-points) on 16 vCPUs (AMD EPYC).", "Our DFT code, r²SCAN relaxation (40 atoms, 80 k-points, spin-polarised, 7 steps): 16 min on 16 vCPUs (AMD EPYC).", "Our DFT code, r²SCAN single point (20 atoms, 32 k-points, spin-polarised): 72 s on 4 vCPUs (Intel Xeon).", "Our DFT code, r²SCAN single point (20 atoms, 338 k-points, spin-polarised): 29 s on 16 vCPUs (Intel Xeon).", "Our DFT code, r²SCAN relaxation (20 atoms, 196 k-points, spin-polarised, 7 steps): 18 s on 16 vCPUs (AMD EPYC).", "Our DFT code, r²SCAN single point with band energies, 2 runs (40 atoms, 80 k-points, spin-polarised): 1.7 min (bands at 5 k-points) and 4.3 min (bands at 95 k-points) on 16 vCPUs (AMD EPYC).", "Together these used 10 vCPU-hours."]}}